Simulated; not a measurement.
{"formula": "Ba2SnIr3O12", "space_group": "C2", "property": "magnetic ground state among collinear orders", "method": {"name": "r²SCAN", "program": "dft", "known_error": "On insulators without a U in our tests, it told rightly whether a magnet has a net moment or is an antiferromagnet in 124 of 135, missed measured ordered moments by 0.4 μB on average, and gave an order to 9 of 22 that really have none. Its competing phases and elements may have used any of our builds. Put on one zero, their energies agreed within 0.13 meV per atom in nine of ten, but about one magnetic run in fifty ended in another state."}, "notes": ["The moments are spins alone, and a site's is that within a sphere whose radius is about 0.4 of its atom's shortest bond. That holds only a third to three quarters of a 4d or 5d ion's spin.", "A label such as Ir1 counts that element's sites, in the structure's order.", "The values with spin–orbit coupling rest on a further run, with no atom moved and the spins started along c. All the others leave it out.", "The ground state's band edges weren't searched for again with spin–orbit coupling, so its gap with that may be too wide. The ground state's two gaps alone don't show whether spin–orbit coupling has inverted the bands.", "With spin–orbit coupling a gap in r²SCAN is usually too narrow, unless the bands are inverted, so it needn't be nearer the real one than the gap without.", "The magnetic orders were compared without spin–orbit coupling, which is strong on Ir, and can change which is lowest."], "caution": "Some of these results are doubtful; see the notes after them.", "values": {"magnetic_order": "antiferromagnetic", "kind_of_order_is_decided_in_this_method": false, "net_moment_μB_per_formula_unit": 0.0, "site_moments_μB": {"Ir1": [0.85, -0.85], "Ir2": [0.61, -0.61], "O2": [0.12, -0.12], "O3": [0.14, -0.14], "O4": [0.12, -0.12], "O5": [0.15, -0.15], "O1": [0.13, -0.13]}, "with_spin_orbit": {"sizes_of_spin_moments_μB": {"Ir": {"from": 0.53, "to": 0.76}, "O": {"from": 0.01, "to": 0.14}}}, "without_it_on_the_same_k_points": {"sizes_of_spin_moments_μB": {"Ir": {"from": 0.61, "to": 0.85}, "O": {"from": 0.01, "to": 0.15}}}, "list_of_orders": [{"order": "spins opposed in all of the Ir2–Ir2 pairs at 3.56 Å, half of the Ir1–Ir2 pairs at 3.58 Å, none of the Ir2–Ir2 pairs at 6.09 Å, none of the Ir1–Ir2 pairs at 6.16 Å and all at 6.19 Å", "energy_meV_per_magnetic_atom": -32}, {"order": "the ground state's order (spins opposed in all of the Ir2–Ir2 pairs at 3.56 Å, half of the Ir1–Ir2 pairs at 3.58 Å, all of the Ir2–Ir2 pairs at 6.09 Å, none of the Ir1–Ir2 pairs at 6.16 Å and half at 6.19 Å)", "energy_meV_per_magnetic_atom": -31}, {"order": "spins opposed in all of the Ir1–Ir2 pairs at 3.58 Å, all at 6.16 Å and half at 6.19 Å (0.7 μB on only 2/3 of the Ir)", "energy_meV_per_magnetic_atom": -2.5}, {"order": "spins opposed in none of the Ir2–Ir2 pairs at 3.56 Å, all of the Ir1–Ir2 pairs at 3.58 Å, none of the Ir2–Ir2 pairs at 6.09 Å, all of the Ir1–Ir2 pairs at 6.16 Å and all at 6.19 Å", "energy_meV_per_magnetic_atom": 0}]}, "structure": {"cell": {"a": 12.383, "b": 7.115, "c": 7.253, "beta": 125.75}, "sites": [["Ba", "4c", 0.1083, 0, 0.3567], ["Sn", "2a", 0, 0.5673, 0], ["Ir", "2b", 0, 0.5768, 0.5], ["Ir", "4c", 0.2478, 0.3282, 0.0053], ["O", "4c", 0.0874, 0.5951, 0.3462], ["O", "4c", 0.1143, 0.7838, 0.6752], ["O", "4c", 0.1149, 0.386, 0.6949], ["O", "4c", 0.1213, 0.7944, 0.0588], ["O", "4c", 0.1333, 0.3527, 0.102], ["O", "4c", 0.177, 0.0776, 0.8972]], "relaxed_in": "r²SCAN", "starting_structure": "a calculated one from the Alexandria database"}, "ground_state": {"method": "r²SCAN", "program": "dft", "energy_above_hull_meV_per_atom": 86}, "notes_on_the_results": {"notes": ["By their coarse meshes of k-points, the list's energies can be several meV off.", "The crystal's relaxation began in space group R-3m with 18 atoms in the primitive cell, and didn't keep that symmetry.", "The magnetic order is undecided, since the runs disagree on how the lowest states rank. One of them has a net moment of 3.0 μB per formula unit, and the values are for another. Spins are opposed in all of the Ir2–Ir2 pairs at 3.56 Å and in half of the Ir1–Ir2 pairs at 3.58 Å. The pairs that O bridges at over 140° are Ir–O–Ir at 3.58 Å (143°), all opposed.", "No state is clearly lower than this one, of those found from 25 collinear starts. The list's distances and energies, per Ir, are from rougher runs with fewer k-points, on one structure close to the final one. The comparison of the orders puts this state 57 meV per Ir below parallel spins. With the full k-points, and relaxed, the order that promised the most (at −32 in the rougher runs) lies 0.6 meV per Ir below this state. The comparison of the orders leaves out another run of the search, which is ferrimagnetic, with a net 3.0 μB per formula unit, and lies 3.7 meV per Ir below this state, though it may have another k-mesh. The list leaves out further states, from +4.8 up.", "Parallel spins gain 62 meV per Ir over the state to which they first led, and 31 over their best final run, in a state that another run of the search reached, and that their final run lacks. The comparison of the orders is with that run, which may have another k-mesh and is from another build of the DFT code. So the difference isn't counted as a coupling of the spins, and parallel ones may lie lower still.", "Without a U, the gap in r²SCAN of a compound with moments on an open d shell can be several times too narrow."]}}